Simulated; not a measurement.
{"formula": "KNaGdNbO5", "space_group": "P4/nmm", "property": "orbital make-up of the electronic states", "method": {"name": "r²SCAN, with Löwdin's projections of the states", "program": "our DFT code", "known_error": "In our tests on 61 crystals, our DFT code and VASP agreed within 0.05 eV on a centre and 1 point on a share nine times in ten, but another choice of orbitals often changes a share by 10 to 60% of itself, and typically moves a centre by 0.1 eV, or by 0.3 for an early metal's d and 0.7 for a metal's p."}, "notes": ["Our DFT code projects the states on free atoms' orbitals, made orthogonal by Löwdin's method, and our own script averages over energy, so counts and shares are approximate.", "A shell's centre is the mean energy of the middle 80% of its filled states, over all its element's atoms, and its marks are the means around their 10% and 90% points. Its count includes its share of the bonds, so a formally empty shell has one too.", "What a shell has below the lowest energy that is counted, as in the 2s bands of N, O and F, is left out, so its count can be short.", "r²SCAN puts Gd's filled 4f states about 3 eV too high, and its empty ones too low.", "Energies are from the valence-band top, and states are counted down to −12 eV, or −17 for K 3p. A shell may have gaps between its marks, so its centre is a mean and needn't be a level. Weight in a distant band can pull a mark far out, and the centre too.", "The shares of the highest filled and the lowest empty state are means over any states that are degenerate with them. Those within 0.3 eV can differ, since a flatter band nearby can outweigh that state.", "The rest of the states lies in shells that aren't named, such as most elements' outer s, or in no orbital, as between the atoms. Most metals' empty p shells aren't projected on, so their neighbours' counts and shares take in part of that weight.", "The d shell of Gd is wide enough to take in part of the neighbours' states, so its weight in the filled states can be too high.", "These states are calculated without spin–orbit coupling, which would split Gd 4f.", "The remaining notes are on the crystal's structure and ground state.", "In a wide-gap oxide of Ti, V, Nb, Ta, Mo or W, the gap in r²SCAN is typically 0 to 15% below the measured edge of absorption, by our tests.", "r²SCAN can choose the wrong magnetic order, or give one to a crystal that really has none."], "caution": "The crystal's structure or ground state is in some doubt; see the notes after the results.", "values": {"filled_shells": {"K 3p": {"electrons_per_atom": 6.0, "centre_eV": -13.08, "lower_mark_eV": -13.2, "upper_mark_eV": -13.0}, "Gd 5d": {"electrons_per_atom": 1.1, "centre_eV": -3.02, "lower_mark_eV": -4.2, "upper_mark_eV": -1.3}, "Gd 4f": {"electrons_per_atom": 7.1, "centre_eV": -2.73, "lower_mark_eV": -3.1, "upper_mark_eV": -2.1}, "Nb 4d": {"electrons_per_atom": 2.6, "centre_eV": -3.81, "lower_mark_eV": -4.3, "upper_mark_eV": -3.0}, "O 2p": {"electrons_per_atom": 4.9, "centre_eV": -2.37, "lower_mark_eV": -4.0, "upper_mark_eV": -1.0}}, "shares_within_0.3_eV_of_the_valence_band_top_percent": {"O 2p": 87, "Gd 4f": 10, "Gd 5d": 1, "the rest": 1}, "shares_within_0.3_eV_of_the_conduction_band_bottom_percent": {"Nb 4d": 47, "Gd 5d": 18, "O 2p": 14, "Gd 4f": 6, "the rest": 15}, "shares_of_the_highest_filled_state_percent": {"O 2p": 89, "Gd 4f": 10, "the rest": 1}, "shares_of_the_lowest_empty_state_percent": {"Gd 5d": 41, "Nb 4d": 20, "O 2p": 14, "the rest": 25}, "other_spins_edge_below_the_valence_band_top_eV": 0.58, "other_spins_edge_above_the_conduction_band_bottom_eV": 0.16, "top_and_bottom_have_opposite_spins": false}, "structure": {"origin_choice": 2, "cell": {"a": 5.659, "c": 8.219}, "sites": [["K", "2a", 0.75, 0.25, 0], ["Na", "2c", 0.25, 0.25, 0.2415], ["Gd", "2b", 0.75, 0.25, 0.5], ["Nb", "2c", 0.25, 0.25, 0.74], ["O", "2c", 0.25, 0.25, 0.9643], ["O", "8j", 0.0179, 0.0179, 0.6675]], "relaxed_in": "r²SCAN", "starting_structure": "a calculated one from the Materials Project"}, "ground_state": {"method": "r²SCAN", "program": "our DFT code", "energy_above_hull_meV_per_atom": 0, "magnetic_order": "ferromagnetic", "kind_of_order_is_decided_in_this_method": false}, "notes_on_the_results": {"notes": ["The highest energy at which K 3p holds most of the states is −12.97 eV, and the next band begins 8.20 eV above that.", "The remaining notes are on the crystal's structure and ground state.", "The magnetic order is undecided, since the lowest states are too close to rank with confidence.", "The gap depends on the order: in r²SCAN and on the same k-points, another state, with opposed spins and no net moment, has a gap that is 0.31 eV wider."]}, "run_times": {"this_property": ["Our DFT code, r²SCAN single point with density of states (18 atoms, 75 k-points, 700-point k-mesh for the density of states, spin-polarised): 50 s on 16 vCPUs (AMD EPYC)."]}}